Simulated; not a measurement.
{"formula": "ZrS3", "space_group": "P2_1/m", "property": "relaxed structure and ground state", "method": {"name": "r²SCAN+D4", "program": "dft", "in_general": "The crystal is relaxed with density functional theory in a plane-wave PAW code, using r²SCAN+D4, with spin. That is r²SCAN, a meta-GGA functional, with the D4 correction for dispersion forces. DFT starts from a learned potential's guess (PET-MAD or PET-OMat) where that lies near the starting structure, and from the starting structure too where the guess goes far. A few collinear magnetic orders are tried wherever a moment survives, and the relaxation keeps the starting symmetry unless such an order lowers it. All this is at 0 K, for perfectly ordered crystals, without zero-point energy, spin–orbit coupling or a Hubbard U. D4 adds an attraction between pairs of atoms, whose strength goes by their elements, their numbers of neighbours and their estimated charges, and a term for triples. For many elements the pairs' strength can change abruptly with the number of neighbours, which put steps of up to 40 meV per atom in the energies of their measured crystals as we scaled the cells. Such steps turned up with Be, Na, Mg, K, Ca, Cr, Mn, Fe, Co, Ni, Rb, Sr, Tc, Ru, Pd, In, Sn, Cs, Ba, Eu, Re, Os, Tl and Pb, though seldom with some of them. Smaller ones, of up to about 7 meV per atom, also turned up with some of the other elements, most often Mo and W."}, "structure": {"cell": {"a": 5.155, "b": 3.64, "c": 9.075, "beta": 97.33}, "sites": [["Zr", "2e", 0.2156, 0.25, 0.3464], ["S", "2e", 0.0256, 0.25, 0.8265], ["S", "2e", 0.6254, 0.25, 0.8289], ["S", "2e", 0.7377, 0.25, 0.4462]], "relaxed_in": "r²SCAN+D4", "starting_structure": "a calculated one from the Materials Project", "before_relaxation": {"space_group": "P2_1/m", "cell": {"a": 5.178, "b": 3.652, "c": 9.198, "beta": 97.42}, "sites": [["Zr", "2e", 0.2152, 0.25, 0.3482], ["S", "2e", 0.0234, 0.25, 0.8238], ["S", "2e", 0.6257, 0.25, 0.8241], ["S", "2e", 0.7379, 0.25, 0.4472]]}}, "values": {"volume_Å3_per_atom": 21.11, "density_g_per_cm3": 3.68, "formation_energy_eV_per_atom": -1.44, "band_gap_eV": 1.47, "least_direct_gap_eV": 1.54, "magnetic_order": "none"}, "notes_on_the_results": {"notes": ["Relaxed ZrS₃: space group P2_1/m, 8 atoms in the primitive cell, 21.11 Å³ per atom, 3.68 g/cm³", "Neighbours: Zr has 8 S (4 at 2.61, 2 at 2.62 and 2 at 2.73 Å). S1 has 1 S at 2.07 Å and 2 Zr at 2.61 Å. S2 has 1 S at 2.07 Å and 2 Zr at 2.62 Å. S3 has 4 Zr (2 at 2.61 and 2 at 2.73 Å). The shortest Zr–Zr distance is 3.64 Å.", "The strongest bonds, judged by their lengths, form layers, and the shortest contact between those is S–S at 3.68 Å.", "Formation energy: −1.440 eV per atom, from ω-Zr (space group P6/mmm; r²SCAN+D4 puts this form 13 meV per atom lower than hcp Zr) and orthorhombic S₈ (space group Fddd).", "Magnetism: no moments survive from a start with parallel spins.", "Band gap (r²SCAN+D4): 1.47 eV, indirect, from a point near k = (0.2, 0, −0.02) to the zone-boundary point k = (0, 0, 0.5). The least direct gap is 1.54 eV, at the zone-boundary point k = (0, 0, 0.5). Here k is in the reciprocal axes of the conventional cell."]}, "run_times": {"this_calculation": ["r²SCAN+D4 single point (8 atoms, 60 k-points, spin-polarised): 7 s on 4 vCPUs (AMD EPYC).", "r²SCAN+D4 relaxation (8 atoms, 60 k-points, 8 steps): 13 s on 4 vCPUs (Intel Xeon).", "r²SCAN+D4 relaxation (8 atoms, 210 k-points, 3 steps): 5 s on 16 vCPUs (AMD EPYC).", "r²SCAN+D4 single point with band energies, 3 runs (8 atoms, 60 k-points): from 5 s (bands at 20 k-points) to 13 s (bands at 125 k-points) on 4 vCPUs, summing to 24 s.", "Together these used 4.3 vCPU-minutes."]}}